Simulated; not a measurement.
{"material": "amorphous SiO₂/largely crystalline HfO₂ with an oxide layer of 75% Ti and 25% Ho", "family": "dipole layers between amorphous silica and largely crystalline hafnia", "design": {"dopant": "Ho", "codopant": "Ti", "share": 75}, "added_cations_1e14_per_cm2": {"Ho": 1.81, "Ti": 5.44}, "method": "Learned potentials made this structure. NEP89 quenched the two films, and PET-MAD relaxed them, and then, with every mass set to 25 u, melted the middle of the stack at 5000 K, held it at 3200 K for 4.5 ps, cooled it to 1400 K in 9 ps and then to 100 K, and relaxed it. r²SCAN in our DFT code at 500 eV (PAW, Γ point, dipole correction) then relaxed it for up to 12 steps, towards 0.12 eV/Å. Atoms tagged 0 stayed where the potentials put them, and those tagged 2 moved as one body. The undoped stacks' and crystalline oxides' values were calculated beforehand in our DFT code, with the same PAW files. A threshold shift is the vacuum step of a blank, which is the same stack with a layer of HfO₂, less this stack's. The learned potential is poor for open 4f shells, so it melted Y in place of Ho, and only the DFT relaxation tells the two apart. There Ho is trivalent, with its 4f electrons held in the core, so their levels are left out of the gap.", "check_against_measurements": "This method missed its check: for six elements, differences between mean shifts were 0.32 V off, where 0.25 was allowed and predicting no change gives 0.44. That supports a large change's direction, and not its size. The other quantities are unchecked. No measured shift was compared for Ho. Measured with Ti alone, in other stacks: about +0.25 V for 1 nm of its oxide (Maeng et al., Applied Physics Letters 96, 082905, 2010).", "limits": "There is no silicon channel, gate metal or fixed charge, and the layer was put at the interface by hand. The potentials have no explicit long-range electrostatics. PET-MAD's energies favour large dipoles more than r²SCAN's do, so it probably exaggerates differences between layers. The slab's free faces can set its gap. The melt's height is fixed by an assumed volume for each oxide, which the added thickness mostly repeats.", "note": "This is one small glass. Its step scatters from glass to glass by 0.6 to 1.2 V, depending on the layer, so only the mean of many is a prediction. A state's shares are as our DFT code divides it among the atoms, and another division would give other shares.", "caution": "Some of these results are doubtful; see the notes after them.", "zero_of_the_shifts": "The blank only adds HfO₂ to HfO₂, which should shift nothing, yet its vacuum step lies 0.26 ± 0.05 V from that of the stack with no layer, for an unknown cause. So the zero of these shifts is unsure by about that much, and those from the blank were mostly more negative than the measured ones. This layer's mean shift is negative from the blank and positive from the stack with no layer, so the calculation doesn't show which way it moves a threshold.", "threshold_shift_of_all_cells_V": {"mean": -0.212, "standard_error": 0.063, "cells": 127, "mean_from_the_stack_with_no_layer": 0.057}, "r2SCAN": {"vacuum_step_hafnia_less_silica_eV": -1.267, "slab_gap_eV": 2.554, "highest_filled_state_shares": {"Si": 0.0, "O": 0.93, "Hf": 0.07, "Ti": 0.0, "Ho": 0.0}, "lowest_empty_state_shares": {"Si": 0.01, "O": 0.19, "Hf": 0.01, "Ti": 0.79, "Ho": 0.0}, "threshold_shift_V": -0.875, "largest_force_left_eV_per_angstrom": 0.08, "dopants": {"Ho": {"effective_coordination_number": 5.5, "oxygen_bond_angstrom": 2.28, "share_of_its_oxygens_on_Si": 0.08, "share_of_its_oxygens_on_Hf": 0.92}, "Ti": {"effective_coordination_number": 4.13, "oxygen_bond_angstrom": 1.862, "share_of_its_oxygens_on_Si": 0.38, "share_of_its_oxygens_on_Hf": 0.48}}, "Si_O_Si_bridges": 41, "oxygens_on_one_Si": 14, "O_O_bonds": 0}, "structure_from_the_learned_potentials": {"cell_angstrom": [10.5, 10.5, 29.0], "elements": "Si Si O O O Si O Si Si O O Si O O Si O O O O O O Si O O Si Si Si Si O O O Si O O O O Si O Si O O O O O Si O O O Si O O Si O Si O O Si O O O Si O Si O O O O O Si O Si O Hf O Hf O O O O O O O O O Hf Hf Hf Hf O O O O O O O Hf Hf Hf O O O O O Hf Hf O O O O Hf O Hf O O O Hf O Hf Hf O Hf O O Hf O O O O Hf Hf Hf O Hf O O O O O Hf O Hf O O O Ti O Ti O Ti O Ti O O O Ho O Ti O Ti O O O O O O O Ho", "tags": "11010011101110000100101101000010011000100000001101111100010111110011101111111111112121212122211211222122222122221212212212121221212111212111122211111111111111111111111", "positions_angstrom": [[8.359, 1.683, 16.558], [5.697, 7.492, 9.484], [6.332, 1.3, 5.181], [5.829, 6.54, 13.04], [5.314, 8.679, 8.388], [4.929, 1.329, 6.034], [1.988, 5.688, 9.942], [8.469, 4.238, 10.502], [2.185, 9.841, 13.36], [9.841, 3.925, 6.908], [7.342, 5.036, 11.345], [6.218, 0.444, 12.226], [1.226, 3.703, 11.359], [1.359, 10.039, 5.427], [8.41, 9.022, 7.375], [3.289, 8.158, 5.608], [5.456, 6.79, 6.404], [9.812, 5.198, 10.379], [3.045, 9.826, 7.62], [9.927, 9.384, 6.946], [4.465, 6.555, 10.001], [8.284, 3.799, 7.369], [2.773, 1.973, 10.178], [6.961, 1.432, 13.278], [10.483, 0.13, 6.072], [9.701, 9.306, 12.778], [7.74, 1.018, 5.955], [6.879, 6.454, 7.098], [4.402, 2.863, 6.114], [0.426, 1.409, 6.943], [0.294, 1.32, 11.018], [3.821, 6.833, 6.387], [3.861, 0.31, 5.344], [6.027, 3.98, 13.438], [10.217, 2.617, 13.328], [8.003, 7.577, 6.77], [0.567, 2.962, 7.334], [3.082, 6.84, 7.865], [1.236, 2.412, 10.31], [7.867, 2.301, 6.942], [8.279, 9.181, 8.967], [9.19, 0.723, 5.201], [6.716, 6.516, 8.718], [3.444, 5.372, 5.76], [4.472, 10.071, 8.394], [1.948, 3.514, 6.76], [5.034, 1.423, 11.619], [4.11, 10.273, 9.934], [2.856, 9.693, 5.99], [3.881, 6.903, 15.602], [8.707, 2.804, 11.257], [3.366, 5.815, 9.062], [6.546, 8.122, 10.681], [9.628, 1.75, 12.097], [8.104, 3.951, 8.961], [0.556, 2.949, 8.952], [3.469, 4.04, 6.71], [0.806, 9.178, 12.775], [7.447, 10.14, 6.737], [10.466, 4.81, 14.885], [6.826, 5.294, 12.884], [2.711, 0.308, 12.167], [0.806, 5.269, 10.969], [7.777, 2.009, 18.076], [3.98, 4.497, 8.215], [5.157, 0.792, 7.568], [0.714, 5.801, 12.512], [7.232, 0.098, 10.97], [3.654, 0.875, 11.016], [7.414, 4.981, 6.674], [7.792, 9.148, 10.509], [9.029, 8.657, 11.445], [7.914, 3.964, 19.101], [1.003, 7.314, 15.28], [7.668, 7.104, 19.638], [2.553, 5.437, 20.222], [4.116, 0.817, 18.378], [8.93, 6.695, 15.95], [4.621, 1.278, 14.492], [7.866, 0.233, 16.12], [10.0, 1.755, 16.568], [0.588, 3.808, 18.912], [2.403, 9.602, 23.811], [0.885, 7.025, 18.315], [2.4, 2.918, 22.285], [1.127, 0.176, 16.582], [5.9, 8.167, 22.291], [8.165, 8.752, 16.216], [4.151, 6.764, 21.805], [6.398, 8.413, 15.459], [9.402, 9.599, 23.816], [7.65, 9.286, 21.998], [2.4, 1.542, 23.758], [9.505, 8.031, 20.18], [1.869, 0.323, 14.652], [4.153, 0.253, 23.383], [0.469, 8.99, 19.079], [7.667, 0.857, 19.823], [2.401, 6.793, 23.76], [0.651, 9.286, 21.995], [0.654, 6.765, 21.804], [5.725, 7.697, 20.182], [0.651, 4.036, 21.992], [5.901, 2.919, 22.285], [7.652, 0.252, 23.384], [2.398, 4.351, 23.812], [7.649, 6.766, 21.805], [9.155, 2.727, 20.219], [4.15, 1.515, 21.801], [7.651, 5.502, 23.384], [0.653, 1.514, 21.8], [9.401, 2.918, 22.285], [9.057, 5.484, 19.746], [5.902, 4.347, 23.814], [6.183, 10.221, 19.668], [4.15, 5.502, 23.386], [7.652, 1.514, 21.801], [4.344, 5.173, 16.717], [0.652, 5.502, 23.383], [9.401, 6.789, 23.758], [0.516, 1.862, 19.717], [4.151, 4.036, 21.997], [2.282, 8.647, 20.094], [9.401, 8.168, 22.289], [7.674, 8.143, 18.005], [4.154, 9.289, 21.994], [9.401, 1.538, 23.754], [10.178, 9.374, 17.106], [2.402, 8.169, 22.288], [4.251, 2.32, 19.471], [0.652, 0.253, 23.381], [6.383, 5.365, 16.3], [4.434, 5.917, 19.808], [1.301, 0.423, 18.603], [5.9, 9.596, 23.819], [2.4, 2.502, 20.236], [9.402, 4.349, 23.812], [9.586, 0.175, 19.73], [5.096, 8.068, 14.064], [6.207, 2.692, 20.112], [0.687, 5.708, 19.781], [5.902, 1.536, 23.752], [7.652, 4.036, 21.995], [5.898, 6.788, 23.76], [2.305, 7.233, 16.61], [3.219, 8.71, 13.736], [3.215, 2.21, 15.13], [2.317, 3.403, 14.051], [10.032, 6.703, 14.525], [2.396, 9.042, 17.126], [0.799, 4.04, 13.431], [4.338, 4.147, 18.536], [8.155, 5.437, 13.852], [6.504, 5.389, 19.35], [4.233, 9.228, 18.999], [8.821, 4.342, 17.296], [7.964, 4.955, 15.769], [9.199, 8.454, 14.086], [6.062, 2.485, 14.433], [4.031, 6.904, 18.173], [9.234, 0.353, 12.804], [2.112, 2.077, 16.593], [4.502, 3.426, 15.698], [2.302, 5.261, 16.768], [5.718, 9.585, 12.892], [7.608, 2.832, 15.576], [0.642, 3.802, 16.777]]}, "structure_after_r2SCAN": {"cell_angstrom": [10.5, 10.5, 29.0], "elements": "Si Si O O O Si O Si Si O O Si O O Si O O O O O O Si O O Si Si Si Si O O O Si O O O O Si O Si O O O O O Si O O O Si O O Si O Si O O Si O O O Si O Si O O O O O Si O Si O Hf O Hf O O O O O O O O O Hf Hf Hf Hf O O O O O O O Hf Hf Hf O O O O O Hf Hf O O O O Hf O Hf O O O Hf O Hf Hf O Hf O O Hf O O O O Hf Hf Hf O Hf O O O O O Hf O Hf O O O Ti O Ti O Ti O Ti O O O Ho O Ti O Ti O O O O O O O Ho", "tags": "11010011101110000100101101000010011000100000001101111100010111110011101111111111112121212122211211222122222122221212212212121221212111212111122211111111111111111111111", "positions_angstrom": [[8.65, 1.857, 16.533], [5.737, 7.522, 9.499], [6.332, 1.3, 5.181], [6.052, 6.692, 13.061], [5.314, 8.679, 8.388], [4.929, 1.329, 6.034], [2.028, 5.736, 9.913], [8.534, 4.294, 10.477], [2.357, 9.957, 13.322], [9.841, 3.925, 6.908], [7.445, 5.127, 11.332], [6.352, 0.602, 12.166], [1.283, 3.778, 11.324], [1.359, 10.039, 5.427], [8.41, 9.022, 7.375], [3.289, 8.158, 5.608], [5.456, 6.79, 6.404], [9.87, 5.254, 10.323], [3.045, 9.826, 7.62], [9.927, 9.384, 6.946], [4.5, 6.584, 10.004], [8.284, 3.799, 7.369], [2.85, 2.066, 10.129], [7.127, 1.621, 13.169], [10.483, 0.13, 6.072], [9.859, 9.422, 12.736], [7.74, 1.018, 5.955], [6.879, 6.454, 7.098], [4.402, 2.863, 6.114], [0.426, 1.409, 6.943], [0.403, 1.382, 11.053], [3.821, 6.833, 6.387], [3.861, 0.31, 5.344], [6.174, 4.119, 13.438], [10.351, 2.733, 13.34], [8.003, 7.577, 6.77], [0.567, 2.962, 7.334], [3.082, 6.84, 7.865], [1.304, 2.47, 10.295], [7.867, 2.301, 6.942], [8.279, 9.181, 8.967], [9.19, 0.723, 5.201], [6.716, 6.516, 8.718], [3.444, 5.372, 5.76], [4.472, 10.071, 8.394], [1.948, 3.514, 6.76], [5.168, 1.548, 11.512], [4.138, 10.321, 9.932], [2.856, 9.693, 5.99], [4.168, 7.092, 15.598], [8.827, 2.888, 11.257], [3.412, 5.832, 9.06], [6.596, 8.177, 10.683], [9.742, 1.852, 12.121], [8.104, 3.951, 8.961], [0.556, 2.949, 8.952], [3.469, 4.04, 6.71], [0.969, 9.316, 12.705], [7.447, 10.14, 6.737], [10.734, 4.962, 14.865], [7.005, 5.413, 12.888], [2.87, 0.483, 12.178], [0.852, 5.338, 10.933], [8.072, 2.198, 18.044], [3.98, 4.497, 8.215], [5.157, 0.792, 7.568], [0.8, 5.894, 12.468], [7.345, 0.183, 10.92], [3.764, 0.992, 10.969], [7.414, 4.981, 6.674], [7.851, 9.2, 10.518], [9.124, 8.76, 11.438], [8.243, 4.168, 19.076], [1.295, 7.485, 15.256], [8.007, 7.307, 19.605], [2.895, 5.656, 20.209], [4.416, 1.019, 18.345], [9.217, 6.847, 15.899], [4.876, 1.43, 14.504], [8.179, 0.398, 16.097], [10.29, 1.95, 16.557], [0.936, 4.025, 18.867], [2.755, 9.84, 23.773], [1.239, 7.241, 18.3], [2.752, 3.156, 22.248], [1.403, 0.363, 16.555], [6.252, 8.405, 22.254], [8.432, 8.907, 16.153], [4.503, 7.002, 21.768], [6.662, 8.6, 15.406], [9.754, 9.836, 23.778], [8.002, 9.524, 21.961], [2.752, 1.78, 23.72], [9.832, 8.254, 20.141], [2.057, 0.417, 14.624], [4.505, 0.491, 23.345], [0.792, 9.222, 19.066], [7.998, 1.072, 19.807], [2.753, 7.03, 23.723], [1.003, 9.523, 21.958], [1.006, 7.003, 21.767], [6.064, 7.929, 20.137], [1.003, 4.274, 21.955], [6.253, 3.157, 22.248], [8.004, 0.489, 23.346], [2.75, 4.588, 23.774], [8.001, 7.004, 21.767], [9.5, 2.951, 20.177], [4.502, 1.752, 21.764], [8.003, 5.74, 23.347], [1.005, 1.752, 21.762], [9.753, 3.156, 22.248], [9.398, 5.693, 19.697], [6.254, 4.585, 23.777], [6.485, 10.471, 19.667], [4.502, 5.74, 23.349], [8.004, 1.752, 21.763], [4.616, 5.355, 16.708], [1.004, 5.739, 23.346], [9.753, 7.027, 23.721], [0.865, 2.086, 19.678], [4.503, 4.274, 21.96], [2.642, 8.893, 20.06], [9.753, 8.406, 22.252], [7.977, 8.293, 17.943], [4.506, 9.526, 21.956], [9.753, 1.776, 23.716], [10.481, 9.553, 17.104], [2.754, 8.406, 22.251], [4.603, 2.503, 19.45], [1.004, 0.491, 23.344], [6.665, 5.509, 16.308], [4.781, 6.136, 19.786], [1.622, 0.632, 18.572], [6.252, 9.834, 23.782], [2.749, 2.717, 20.193], [9.754, 4.586, 23.775], [9.924, 0.399, 19.719], [5.303, 8.226, 14.055], [6.568, 2.911, 20.077], [1.036, 5.911, 19.756], [6.254, 1.774, 23.715], [8.004, 4.274, 21.958], [6.25, 7.025, 23.723], [2.587, 7.438, 16.618], [3.405, 8.818, 13.651], [3.478, 2.414, 15.084], [2.532, 3.52, 13.939], [10.345, 6.853, 14.492], [2.707, 9.244, 17.091], [0.97, 4.131, 13.395], [4.677, 4.354, 18.529], [8.352, 5.513, 13.828], [6.843, 5.595, 19.352], [4.564, 9.435, 18.972], [9.144, 4.508, 17.255], [8.243, 5.118, 15.748], [9.43, 8.574, 14.066], [6.314, 2.626, 14.422], [4.342, 7.105, 18.155], [9.351, 0.452, 12.825], [2.376, 2.277, 16.53], [4.74, 3.619, 15.666], [2.585, 5.44, 16.741], [5.885, 9.76, 12.882], [7.884, 2.979, 15.537], [0.927, 3.984, 16.746]]}, "notes_on_the_results": {"known_limit": "Where our DFT code holds a lanthanide's 4f shell in the core, it uses pslibrary's PAW files with an added f projector. That projector was set by agreement with VASP, so a repeat in VASP isn't wholly independent. "}, "run_times": ["melt and quench of 2 cells with the learned potential PET-MAD, 64 runs (167 atoms): 1,998 to 6,622 s each on 4 vCPUs (AMD EPYC, Intel Xeon).", "r²SCAN relaxation in our DFT code, 128 runs (167 atoms): 124 to 1,223 s each on 16 vCPUs (AMD EPYC, Intel Xeon).", "HSE06 single point in our DFT code, 4 runs (167 atoms): 518 to 1,206 s each on 16 vCPUs (AMD EPYC, Intel Xeon)."]}